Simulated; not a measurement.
{"material": "amorphous Ti₆₄B₃₀W₆", "nominal_atomic_percent": {"B": 30.0, "Ti": 64.0, "W": 6.0}, "how_its_cells_were_made": "The learned potential PET-MAD-S 1.6 cooled 6 melts of about 100 atoms (starting temperature 2900 to 3200 K) at 79 to 88 K/ps, with its pressure corrected to DFT's, to 45% of their starting temperature, and then to 300 K in a few ps. VASP, in r²SCAN at one k-point, without spin, then relaxed each glass's atoms and volume at 0 K. So fast a quench leaves more disorder than a real glass has, and the composition may really crystallise or unmix.", "cell": "Number 4 of 6. One cell's values scatter about the glass's.", "atoms_in_the_cell": {"B": 30, "Ti": 64, "W": 6}, "structure": {"method": "A learned potential's quench, relaxed in r²SCAN by VASP.", "cubic_cell_side_angstrom": 11.064, "positions_angstrom": {"B": [[3.37, 2.36, 0.13], [6.88, 6.25, 10.87], [1.0, 7.9, 1.0], [0.25, 1.74, 5.26], [10.7, 8.09, 5.56], [2.02, 9.68, 4.27], [6.45, 1.58, 7.53], [9.26, 10.87, 2.64], [4.38, 8.12, 6.1], [9.91, 2.63, 8.55], [6.8, 2.15, 9.08], [0.22, 2.39, 1.32], [8.18, 9.6, 6.7], [4.27, 9.42, 0.68], [8.23, 9.34, 2.64], [10.16, 10.66, 9.15], [0.87, 3.19, 6.02], [7.18, 2.7, 2.9], [2.68, 0.13, 3.62], [10.67, 0.2, 5.67], [4.46, 3.34, 5.3], [1.41, 5.57, 3.42], [4.18, 7.92, 1.44], [0.41, 9.64, 5.13], [9.55, 5.44, 7.28], [2.1, 5.54, 8.08], [3.71, 5.15, 7.69], [10.32, 3.82, 1.74], [1.15, 9.45, 0.23], [2.59, 0.83, 8.27]], "Ti": [[1.01, 6.03, 10.29], [2.49, 2.19, 4.67], [4.27, 10.04, 4.81], [10.12, 3.72, 10.63], [10.47, 8.53, 10.23], [3.52, 7.25, 8.15], [4.88, 3.46, 1.42], [1.49, 2.21, 9.99], [8.78, 7.47, 6.68], [3.88, 9.98, 7.82], [4.44, 1.27, 6.49], [8.82, 4.3, 3.54], [2.5, 6.43, 1.68], [3.49, 4.47, 3.49], [7.88, 4.67, 1.19], [8.16, 3.83, 8.29], [4.78, 0.45, 1.03], [8.14, 10.35, 0.52], [10.71, 6.04, 1.81], [2.73, 3.06, 7.41], [8.3, 7.63, 0.85], [0.28, 4.26, 8.09], [2.05, 8.35, 6.15], [8.7, 0.76, 7.26], [9.67, 3.4, 6.12], [5.79, 9.22, 2.38], [6.27, 4.07, 10.24], [8.85, 1.29, 9.92], [8.82, 6.29, 9.45], [6.87, 2.65, 5.46], [2.84, 8.11, 10.59], [0.28, 1.31, 7.7], [7.64, 5.42, 5.87], [9.11, 1.92, 1.74], [0.81, 7.85, 3.6], [11.05, 0.25, 0.32], [3.39, 4.38, 9.79], [1.69, 4.06, 1.2], [10.62, 5.8, 5.18], [2.29, 1.57, 1.89], [4.85, 5.87, 5.89], [2.93, 10.92, 10.6], [4.45, 1.83, 9.33], [1.92, 0.03, 6.09], [6.63, 10.96, 5.84], [2.1, 5.24, 5.75], [0.26, 7.05, 7.84], [6.81, 1.74, 0.48], [0.35, 3.41, 3.64], [9.11, 1.47, 4.4], [5.93, 6.15, 8.66], [4.7, 6.05, 0.19], [6.33, 11.0, 9.17], [8.87, 7.22, 3.65], [6.09, 6.59, 2.39], [5.89, 8.47, 10.46], [6.58, 8.19, 4.8], [1.39, 9.89, 8.87], [7.13, 0.32, 3.05], [3.73, 7.48, 3.89], [6.2, 8.53, 7.4], [5.43, 3.67, 7.63], [4.94, 1.71, 3.62], [0.37, 0.25, 3.43]], "W": [[2.5, 9.52, 2.03], [9.2, 9.79, 4.68], [6.1, 4.48, 3.85], [8.24, 9.09, 8.98], [10.38, 9.1, 1.86], [10.47, 9.64, 7.21]]}}, "density": {"method": "The volume that VASP's r²SCAN gave after the learned potential's quench.", "known_error": "Against 31 measured amorphous metals it was 3% high on average, and its root-mean-square error in a change was 9%.", "g_per_cm3": 5.51}, "resistivity": {"method": "Calculated by the Kubo–Greenwood formula, in r²SCAN without spin, by our plane-wave PAW DFT code, at 500 eV on a shifted 3×3×3 mesh. The formula's delta function is broadened to a half-width of 0.1 eV at 1/e of its height. The conductivity is averaged over the axes. The structure is VASP's relaxed one, with no thermal motion, so the temperature enters only by the Fermi function. Spin–orbit coupling, localisation beyond the cell, and a real sample's impurities, voids and surfaces are left out.", "known_error": "It narrowly missed our bar on 93 measured amorphous metals with under 40% of Mn, Fe and Co. It was about 10% low on average, and the root-mean-square error of the logarithm was 26% (32% among films), against 53% for one constant. By a split made afterwards, the 71 that are based on transition metals give 21% against 28%, with 83% of clearly different pairs in the right order, where our bar is 85%. All ten that measure over 300 µΩ cm came out at 0.4 to 0.7 of that. Only one of the 93 held nitrogen, and none was a boride or phosphide of an early transition metal.", "at_300_k_microohm_cm": 198.0, "at_other_broadenings_microohm_cm": {"0.05 eV": 193.0, "0.2 eV": 200.0, "0.4 eV": 192.0}, "notes_on_the_results": {"cautions": ["Among the checked alloys that were calculated at 100 to 200 µΩ cm, one constant did as well as this method (22%), so a small difference from another such alloy may not be real."]}}, "density_of_states": {"method": "Our sums over the same levels, in r²SCAN without spin, by our plane-wave PAW DFT code, each broadened by exp(−x²/s²) with s = 0.15 eV, and counting both spins.", "known_error": "It wasn't checked against measurements. A measured Sommerfeld coefficient is larger than the bare one, by the electrons' coupling to vibrations and spins.", "at_the_fermi_level_per_ev_and_atom": 0.84}, "run_times": ["r²SCAN ground state and Kubo–Greenwood sums in our DFT code (100 atoms): 145 s on 16 vCPUs (AMD EPYC)."]}